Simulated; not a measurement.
{"material": "amorphous Ge₄₄Se₃₈Te₁₈", "nominal_atomic_percent": {"Ge": 44.0, "Se": 38.0, "Te": 18.0}, "how_its_cells_were_made": "A learned potential (a NEP) cooled 6 melts of about 100 atoms (starting temperature 1200 K) at 0.7 K/ps, under 0.3 GPa, and another, PET-MAD, annealed them. VASP, in r²SCAN+rVV10 without spin, then relaxed each glass's atoms and volume at 0 K. The melts were cooled under a load, which was chosen to bring six trial glasses near their measured densities. So fast a quench leaves more disorder than a real glass has, and the composition may really crystallise or unmix.", "cell": "Number 5 of 6. One cell's values scatter about the glass's.", "atoms_in_the_cell": {"Ge": 44, "Se": 38, "Te": 18}, "structure": {"method": "A learned potential's quench, last relaxed in r²SCAN+rVV10 by our DFT code.", "cubic_cell_side_angstrom": 14.152, "positions_angstrom": {"Ge": [[1.47, 8.19, 1.38], [7.02, 9.83, 8.12], [0.22, 6.0, 12.85], [7.26, 1.32, 7.76], [10.38, 13.55, 7.08], [8.34, 8.48, 12.3], [11.66, 8.9, 13.3], [0.38, 4.66, 5.2], [13.74, 6.18, 2.55], [5.65, 4.58, 8.71], [5.68, 8.34, 1.8], [8.23, 5.97, 0.57], [13.64, 12.35, 12.45], [5.0, 1.64, 3.7], [2.53, 2.75, 11.85], [6.34, 12.1, 5.34], [9.78, 2.74, 1.03], [5.89, 13.06, 1.3], [10.24, 10.3, 10.12], [3.95, 0.49, 7.49], [4.48, 8.21, 11.79], [12.81, 9.8, 1.98], [11.25, 8.41, 7.35], [1.77, 2.39, 2.52], [3.62, 10.82, 3.52], [13.8, 8.42, 9.29], [12.17, 2.62, 6.58], [6.48, 4.14, 2.87], [13.33, 0.81, 1.77], [6.27, 8.41, 4.46], [11.29, 3.54, 13.29], [9.93, 1.38, 10.1], [10.53, 12.87, 0.86], [1.8, 11.26, 12.14], [12.87, 8.34, 5.31], [1.74, 14.08, 10.2], [2.6, 10.09, 0.1], [9.67, 4.76, 9.11], [2.53, 10.54, 9.77], [7.28, 2.24, 1.1], [2.87, 6.0, 10.48], [8.07, 6.66, 6.42], [7.71, 13.71, 12.4], [11.79, 12.31, 4.31]], "Se": [[10.09, 11.5, 5.97], [7.34, 7.38, 8.54], [7.93, 2.69, 9.67], [0.79, 7.05, 5.31], [2.58, 1.96, 9.43], [7.11, 0.53, 2.89], [9.0, 1.16, 6.16], [4.93, 9.71, 13.78], [0.57, 0.67, 3.68], [13.55, 12.77, 0.73], [11.45, 11.32, 12.24], [10.57, 10.95, 2.49], [9.68, 13.27, 9.33], [12.69, 10.27, 8.4], [2.39, 4.21, 3.89], [1.91, 8.56, 8.6], [5.5, 2.61, 6.87], [5.25, 9.94, 6.26], [8.79, 8.32, 0.53], [10.45, 7.89, 11.27], [8.04, 10.61, 11.45], [12.65, 4.28, 3.86], [2.66, 11.93, 1.59], [3.78, 1.74, 1.51], [11.53, 2.93, 9.23], [9.73, 4.98, 6.61], [8.07, 12.32, 0.29], [3.06, 13.3, 12.02], [0.34, 3.33, 7.1], [6.22, 1.31, 13.36], [0.21, 2.67, 0.7], [6.15, 11.07, 2.99], [11.84, 7.75, 3.15], [12.61, 6.58, 8.49], [5.85, 5.7, 1.0], [3.41, 8.2, 2.92], [6.59, 6.97, 11.84], [8.67, 8.42, 4.97]], "Te": [[4.77, 4.21, 11.35], [13.51, 0.41, 11.13], [9.21, 4.83, 2.79], [5.84, 5.79, 5.28], [14.09, 8.52, 11.96], [12.85, 0.03, 6.88], [10.21, 0.79, 12.62], [3.37, 5.57, 7.9], [3.91, 13.47, 4.86], [5.13, 10.35, 10.16], [10.86, 0.91, 2.76], [1.96, 12.49, 8.12], [8.89, 4.58, 12.62], [6.03, 13.43, 8.72], [12.24, 5.98, 0.2], [14.0, 10.6, 4.44], [2.44, 6.09, 14.14], [0.43, 4.36, 10.88]]}}, "density": {"method": "The volume that VASP's r²SCAN+rVV10 gave after the learned potential's quench.", "known_error": "It was about 4% under the measured density in 32 chalcogenide glasses and films.", "g_per_cm3": 4.98}, "thermal_conductivity": {"method": "Calculated by the harmonic theory of Allen and Feldman, in r²SCAN+rVV10 without spin, by our plane-wave PAW DFT code. That relaxed the cell's atoms again at its volume, to 0.003 eV/Å, and found its force constants by perturbation theory, at 300 eV and Γ. They were interpolated to 4×4×4 wavevectors. The long-ranged forces of the Born charges are left out in this cell, where the filled and empty levels at that k-point, which may be a defect's, lie within 0.5 eV, and the levels there are smeared by 0.05 eV. A mode's diffusivity sums its couplings to the others by the heat flux, and we gave that sum's delta function a Gaussian's standard deviation of 0.38 meV, which is four spacings of the lower half of the modes. The modes have Bose–Einstein statistics, and the structure is frozen at every temperature. Anharmonicity, the long free paths of sound waves, any electrons' heat and a film's interfaces are left out.", "known_error": "It usually reads low, and it failed its check on changes. For about 35 chalcogenide glasses and films at room temperature, it gave a median of about 0.75 of the measured value, and 0.6 to 1.15 for eight in ten. Most bulk selenides read about 0.7, as did Ge₂Sb₂Te₅, the best-measured film, while one laboratory's films and two Te-rich glasses mostly read high. It followed the changes among bulk Ge–Ga–Se glasses, but among like tellurides it did worse than assuming none. Other temperatures are unchecked, and many such glasses soften or crystallise below 600 K.", "at_300_k_w_per_m_k": 0.174, "along_x_y_and_z_at_300_k_w_per_m_k": [0.164, 0.197, 0.161], "by_temperature_w_per_m_k": {"100 K": 0.158, "150 K": 0.168, "200 K": 0.171, "250 K": 0.173, "300 K": 0.174, "400 K": 0.175, "500 K": 0.176, "600 K": 0.176}}, "run_times": ["r²SCAN+rVV10 relaxation, perturbation theory and Allen–Feldman sums in our DFT code (100 atoms): 828 s on 16 vCPUs (AMD EPYC)."]}